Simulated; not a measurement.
{"formula": "LaMg2Zn", "space_group": "F-43m", "property": "plasma frequency and Fermi velocity", "method": {"name": "r²SCAN", "program": "The DFT code and BoltzTraP2 26.3.1", "known_error": "In our tests on 28 metals, its plasma frequencies missed the measured ones by 13% in the median and were mostly too high, most of all in the magnets Fe and FeSn, at 1.7 and 2.6 times the measured."}, "notes": ["BoltzTraP2 interpolated the bands from 195 irreducible k-points. The sums over the Fermi surface are at 300 K, without spin–orbit coupling. The plasma frequency is Drude's, unscreened. All electrons are taken to have one mean free path λ, which isn't calculated. Correlations that make electrons heavier are left out."], "structure": {"cell": {"a": 7.259}, "sites": [["La", "4a", 0, 0, 0], ["Mg", "4b", 0.5, 0.5, 0.5], ["Mg", "4c", 0.25, 0.25, 0.25], ["Zn", "4d", 0.75, 0.75, 0.75]], "relaxed_in": "r²SCAN", "starting_structure": "a calculated one from the Alexandria database"}, "values": {"plasma_frequency_eV": 4.43, "rms_fermi_velocity_1e5_m_per_s": 6.36, "resistivity_times_mean_free_path_1e-16_ohm_m2": 16.1}, "ground_state": {"method": "r²SCAN", "program": "dft", "energy_above_hull_meV_per_atom": 32, "magnetic_order": "none"}, "notes_on_the_results": {"notes": ["On their own k-mesh, these sums have 0.44 states per eV and atom at the Fermi level."]}, "run_times": {"this_property": ["r²SCAN single point with band energies, 5 runs (4 atoms, 8×8×8 k-mesh): from 9 s (bands at 35 k-points) to 26 s (bands at 320 k-points) on 4 vCPUs (AMD EPYC), summing to 78 s.", "BoltzTraP2, band interpolation and Boltzmann transport, 3 runs (4 atoms): from 7 s (2 bands, 35 irreducible k-points) to 8 s (3 bands, 195 irreducible k-points) on 4 vCPUs (AMD EPYC), summing to 22 s.", "Together these used 6.7 vCPU-minutes."]}}